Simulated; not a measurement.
{"formula": "CoTa2S5", "space_group": "Cmcm", "property": "electric field gradients and quadrupole couplings", "method": {"name": "r²SCAN+rVV10", "program": "dft", "known_error": "In our tests on 74 crystals, none a known magnet or with a U, 83 quadrupole couplings lay typically 10% from the measured ones, but small ones can be far off, and in four salts with nearly degenerate d orbitals Fe's Mössbauer splittings were mostly 1.6 to 3 times too large."}, "notes": ["The gradients are for atoms at rest. Vzz is the tensor's principal value of largest size. A coupling is the size of eQVzz/h, for the isotope's tabulated quadrupole moment Q (Stone, IAEA, INDC(NDS)-0833, 2021). A site's number counts its element's sites in the structure's order.", "Spin–orbit coupling is left out, which can move the gradients at and beside Ta. In our tests it moved some heavy elements' by next to nothing, and Bi's in Bi₂Se₃ by over half.", "The gradients are those of the magnetic state, whose order, uneven filling of the orbitals or slight distortion can give a site a gradient or an asymmetry that the structure's symmetry forbids. Where it makes a site's atoms differ, the largest is given. An NQR line leaves out the hyperfine field of that order, which would split it.", "The remaining notes are on the crystal's structure and ground state.", "r²SCAN+rVV10 can give a metal moments that are too large, or that the real one lacks, and can choose the wrong order."], "caution": "Some of these results are doubtful; see the notes after them.", "structure": {"cell": {"a": 3.359, "b": 12.354, "c": 15.127}, "sites": [["Co", "4c", 0, 0.1943, 0.25], ["Ta", "8f", 0, 0.2797, 0.6078], ["S", "4c", 0, 0.8171, 0.25], ["S", "8f", 0, 0.0825, 0.1354], ["S", "8f", 0, 0.3505, 0.05]], "relaxed_in": "r²SCAN+rVV10", "starting_structure": "a guess, made by putting other elements into another crystal's structure, and relaxing or resizing it with learned potentials"}, "values": {"sites": {"Co": {"Vzz_1e21_V_per_m2": 7.43, "asymmetry": 0.07, "Vzz_axis": "along a", "isotope": "59Co", "quadrupole_coupling_size_MHz": 75.4, "highest_NQR_line_MHz": 16.2}, "Ta": {"Vzz_1e21_V_per_m2": 8.99, "asymmetry": 0.73, "isotope": "181Ta", "quadrupole_coupling_size_MHz": 689, "highest_NQR_line_MHz": 139}, "S1": {"Vzz_1e21_V_per_m2": 3.68, "asymmetry": 0.47, "isotope": "33S", "quadrupole_coupling_size_MHz": 6.17, "highest_NQR_line_MHz": 3.19}, "S2": {"Vzz_1e21_V_per_m2": 6.02, "asymmetry": 0.26, "isotope": "33S", "quadrupole_coupling_size_MHz": 10.1, "highest_NQR_line_MHz": 5.11}, "S3": {"Vzz_1e21_V_per_m2": -1.93, "asymmetry": 0.2, "isotope": "33S", "quadrupole_coupling_size_MHz": 3.23, "highest_NQR_line_MHz": 1.63}}}, "ground_state": {"method": "r²SCAN+rVV10", "program": "dft", "energy_above_hull_meV_per_atom": 38, "magnetic_order": "antiferromagnetic"}, "notes_on_the_results": {"notes": ["By Löwdin's projections, Co's d orbitals hold 7.78 electrons, and dxy + dx²−y² − (dxz + dyz)/2 − dz² is +0.17, with z along the axis of Vzz. These counts move charge from anions to cations, so they compare only between sites with like neighbours, and to about 0.03 electron. A positive imbalance makes Vzz more positive, but uneven p orbitals, which aren't counted, often outweigh it.", "At Ta, S1, S2 and S3, a coarser mesh of k-points may change the gradient by up to a quarter, or by 0.04 × 10²¹ V/m² where it is small.", "The remaining notes are on the crystal's structure and ground state.", "The ground state's bands, in r²SCAN+rVV10, touch or overlap only slightly, and that functional can close a real gap."]}, "run_times": {"this_property": ["r²SCAN+rVV10 single point with electric field gradients, 2 runs (16 atoms, spin-polarised): 2.0 min (300 k-points) and 3.1 min (720 k-points) on 16 vCPUs (AMD EPYC).", "r²SCAN+rVV10 single point (16 atoms, 300 k-points, spin-polarised): 2.0 min on 16 vCPUs (AMD EPYC).", "Together these used 1.9 vCPU-hours."]}}